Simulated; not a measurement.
{"formula": "Ag2ZnZr2F14", "space_group": "C2/m", "property": "surface energy and band edges", "of": {"face": "(1 0 0)", "termination": "F (out of AgF3), with AgF2 (out of AgF3) at 1.09 Å and Zr at 1.80 Å beneath it as cut"}, "method": {"name": "r²SCAN on a slab, with HSE06 for the band edges that are marked so", "program": "dft", "known_error": "Magnets with a gap are untested, and on ten faces of other crystals ionisation energies were on average 0.8 eV too low in r²SCAN and 0.4 eV off in HSE06, and up to 1.7 and 1.1 too low."}, "notes": ["The slab was started in the crystal's magnetic order, and no other was tried at the face.", "The band edges are the crystal's own, and leave out the face's states in the gap.", "The moments are sizes, for each element's outermost atoms, however deep those lie. Each is within a sphere whose radius is about 0.4 of its atom's shortest bond, so a change in that bond at the face changes the value by that alone.", "The cut isn't flat, but goes round some atoms.", "The slab's atoms weren't shaken in DFT, so any distortion that orders the orbitals at the face may have been missed. In our tests with a U on six faces whose ions have a choice of orbitals, shaking lowered two surface energies, by 12 and 23%.", "The slab is bare and stoichiometric. A learned potential (PET-OMat) chose its cut and starting positions, from which r²SCAN relaxed it, with its middle held. A reconstruction may have been missed.", "The remaining notes are on the crystal's structure and ground state.", "A crystal with this formula and space group has been made, but this one began from another, predicted structure, and needn't have the same arrangement of atoms.", "r²SCAN can choose the wrong magnetic order, or give one to a crystal that really has none."], "caution": "The crystal's structure or ground state is in some doubt; see the notes after the results.", "structure": {"cell": {"a": 9.022, "b": 6.643, "c": 9.157, "beta": 91}, "sites": [["Ag", "4i", 0.1915, 0, 0.3881], ["Zn", "2a", 0, 0, 0], ["Zr", "4i", 0.392, 0, 0.7947], ["F", "2b", 0, 0.5, 0], ["F", "2c", 0, 0, 0.5], ["F", "4i", 0.1926, 0, 0.8866], ["F", "4i", 0.4011, 0, 0.2872], ["F", "8j", 0.0846, 0.202, 0.1428], ["F", "8j", 0.1835, 0.32, 0.3796]], "relaxed_in": "r²SCAN", "starting_structure": "a calculated one from the Alexandria database", "slab": {"atoms": 190, "thickness_A": 22.6, "surface_cell": {"a": 9.16, "b": 13.29, "gamma": 90.0}}}, "values": {"surface_energy_J_per_m2": 0.42, "ionisation_energy_eV": 8.42, "electron_affinity_eV": 7.33, "ionisation_energy_hse06_eV": 9.38, "electron_affinity_hse06_eV": 6.42, "gap_at_face_eV": 0.75, "empty_surface_states_below_conduction_bottom_eV": 0.34, "tensile_surface_stress_averaged_over_directions_N_per_m": 0.0, "outer_atoms_move_out_from_slab_middle_A": {"F": 0.02}, "moment_within_spheres_of_topmost_atoms_μB": {"Ag": 0.42}, "their_moment_within_spheres_in_the_crystal_μB": {"Ag": 0.47}}, "ground_state": {"method": "r²SCAN", "program": "dft", "energy_above_hull_meV_per_atom": 7, "magnetic_order": "antiferromagnetic"}, "notes_on_the_results": {"notes": ["The cut breaks 3.3 Ag–F (2.12 Å) and 3.3 Zn–F (2.04 Å) bonds per nm², besides 6.6 Ag–F (2.67 Å) contacts, for the two new faces together.", "The remaining notes are on the crystal's structure and ground state.", "Without a U, the gap in r²SCAN of a compound with moments on an open d shell can be several times too narrow."]}, "run_times": {"this_property": ["The learned potential PET-OMat, first guess at the structure, which DFT may not use (38 atoms): 12 s on 4 vCPUs (AMD EPYC).", "The learned potential PET-OMat, screening and relaxations of candidate slabs, 6 runs: from 14 s (at most 96 atoms) to 17 min (at most 200 atoms, 9 faces) on 16 vCPUs (AMD EPYC), summing to 36 min.", "r²SCAN relaxation in a fixed cell, 9 runs (spin-polarised, cell with vacuum): from 81 s (76 atoms, 6 k-points, 7 steps) to 33 min (190 atoms, 6 k-points, 12 steps) on 16 vCPUs, summing to 69 min.", "r²SCAN relaxation in a fixed cell (114 atoms, 28 k-points, spin-polarised, cell with vacuum, 6 steps): 9.5 min on 32 vCPUs (Intel Xeon).", "r²SCAN single point, 24 runs (spin-polarised): from 18 s (38 atoms, 24 k-points) to 23 min (114 atoms, 40 k-points, cell with vacuum) on 16 vCPUs, summing to 1.9 h.", "r²SCAN single point, 2 runs (114 atoms, 50 k-points, spin-polarised, cell with vacuum): 7.2 to 12 min each on 32 vCPUs.", "r²SCAN single point with band energies, 4 runs (spin-polarised): from 13 s (38 atoms, 16 k-points, bands at 1 k-point) to 13 min (190 atoms, 9 k-points, bands at 14 k-points, cell with vacuum) on 16 vCPUs (AMD EPYC), summing to 32 min.", "HSE06 single point with band energies (38 atoms, 16 k-points, bands at 3 k-points, spin-polarised): 3.3 min on 32 vCPUs (Intel Xeon).", "HSE06 single point (114 atoms, 4 k-points, spin-polarised, cell with vacuum): 12 min on 16 vCPUs (AMD EPYC).", "HSE06 single point, 2 runs (76 atoms, 8 k-points, spin-polarised, cell with vacuum): 18 min each on 32 vCPUs (Intel Xeon).", "Together these used 106 vCPU-hours.", "These runs were for 7 cuts of its faces together."]}}